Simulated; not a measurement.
{"formula": "SrPd2In", "space_group": "R-3m", "property": "plasma frequency and Fermi velocity", "method": {"name": "r²SCAN", "program": "The DFT code and BoltzTraP2 26.3.1", "known_error": "In our tests on 28 metals, its plasma frequencies missed the measured ones by 13% in the median and were mostly too high, most of all in the magnets Fe and FeSn, at 1.7 and 2.6 times the measured."}, "notes": ["BoltzTraP2 interpolated the bands from 4613 irreducible k-points. The sums over the Fermi surface are at 300 K, without spin–orbit coupling. The plasma frequency is Drude's, unscreened. All electrons are taken to have one mean free path λ, which isn't calculated. Correlations that make electrons heavier are left out."], "values": {"plasma_frequency_eV": 6.1, "rms_fermi_velocity_1e5_m_per_s": 8.74, "resistivity_times_mean_free_path_1e-16_ohm_m2": 11.9, "lowest_plasma_frequency_eV": 4.01, "highest_plasma_frequency_eV": 6.91, "resistivity_times_mean_free_path_along_best_axis_1e-16_ohm_m2": 9.51, "resistivity_times_mean_free_path_along_worst_axis_1e-16_ohm_m2": 23.6}, "structure": {"cell": {"a": 4.627, "c": 15.512}, "sites": [["Sr", "3a", 0, 0, 0], ["Pd", "6c", 0, 0, 0.1985], ["In", "3b", 0, 0, 0.5]], "relaxed_in": "r²SCAN", "starting_structure": "a calculated one from the Alexandria database"}, "ground_state": {"method": "r²SCAN", "program": "dft", "energy_above_hull_meV_per_atom": 15, "magnetic_order": "none"}, "notes_on_the_results": {"notes": ["The plasma frequency is 6.91 eV in the ab plane and 4.01 along c, with a root mean square of 6.10. On their own k-mesh, these sums have 0.45 states per eV and atom at the Fermi level.", "The resistivity times λ is 9.51 × 10⁻¹⁶ Ω m² in the ab plane and 23.6 along c, with a harmonic mean of 11.9."]}, "run_times": {"this_property": ["r²SCAN single point with band energies, 6 runs (4 atoms, 675 k-points): from 12 s (bands at 94 k-points) to 24 s (bands at 320 k-points) on 4 vCPUs (AMD EPYC), summing to 1.9 min.", "r²SCAN single point with band energies, 4 runs (4 atoms, 675 k-points): from 10 s (bands at 627 k-points) to 18 s (bands at 2,307 k-points) on 16 vCPUs (AMD EPYC), summing to 56 s.", "BoltzTraP2, band interpolation and Boltzmann transport, 4 runs (4 atoms, 3 bands): from 8 s (94 irreducible k-points) to 22 s (1,633 irreducible k-points) on 4 vCPUs (AMD EPYC), summing to 52 s.", "BoltzTraP2, band interpolation and Boltzmann transport (4 atoms, 3 bands, 4,613 irreducible k-points): 89 s on 32 vCPUs (AMD EPYC).", "Together these used 73 vCPU-minutes."]}}